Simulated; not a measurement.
{"formula": "YMnInS3", "space_group": "Cmcm", "property": "phonon spectrum", "method": {"name": "harmonic phonons by finite displacements in r²SCAN", "program": "Our DFT code for the forces and phonopy 4.13 for the interpolation, with our own scripts for the force constants and sums", "known_error": "In our tests of r²SCAN, 11 of 136 crystals with a measured structure had an imaginary mode, and in 7 crystals whose lowest mode was at 20i to 73i cm⁻¹, VASP's lay within 9 cm⁻¹ of it."}, "notes": ["The force constants are from frozen waves at 8 distinct wavevectors, on a superlattice that is at least 7 Å across.", "Its magnetic state has less symmetry than its space group, as has any distortion that comes with it, which can split modes, and where it makes two kinds of one named point, the softer is listed.", "The LO–TO splitting is from Born charges and ε∞ found by perturbation theory in our DFT code with PBEsol+U, on the crystal as relaxed in PBEsol+U, with a U of 3.9 eV on Mn, so the longitudinal modes and the highest frequency are less sure than the rest.", "The optical frequencies at Γ are without the shift of the longitudinal modes.", "The zone's boundary is listed only where a wave doubles the cell.", "The dispersion's lines are in the reciprocal axes of the conventional cell, and run from Γ up to the wave that doubles the primitive cell. A point with * is interpolated, which is least sure for the lowest branches, and can make a real mode imaginary. At ζ = 0 the longitudinal modes have their shift for that direction. On a superlattice under 10 Å across, a low mode with * can be off by half or more, as one was in our test of HfVGe. The moments make some equivalent directions unlike. Each line is only one of those, and its indices don't say which.", "A negative frequency is an imaginary one.", "Wavevectors q are in the reciprocal axes of the conventional cell. After ≡ comes the shortest equivalent one.", "The remaining notes are on the crystal's structure and ground state.", "r²SCAN can choose the wrong magnetic order, or give one to a crystal that really has none."], "caution": "Some of these results are doubtful; see the notes after them.", "structure": {"cell": {"a": 3.989, "b": 13.892, "c": 10.71}, "sites": [["Y", "4a", 0, 0, 0], ["Mn", "4c", 0, 0.4548, 0.25], ["In", "4c", 0, 0.7417, 0.25], ["S", "4c", 0, 0.0553, 0.25], ["S", "8f", 0, 0.3723, 0.0588]], "relaxed_in": "r²SCAN", "starting_structure": "a calculated one from the Open Quantum Materials Database"}, "values": {"has_imaginary_modes": true, "most_imaginary_frequency_cm-1": -33, "most_imaginary_at": "Γ", "highest_frequency_cm-1": 345, "optical_frequencies_at_gamma_cm-1": [-33, 16, 20, 27, 35, 56, 62, 82, 84, 93, 101, 118, 127, 155, 158, 196, 198, 199, 201, 208, 220, 222, 229, 242, 245, 250, 264, 266, 283, 297, 312, 330, 334], "highest_longitudinal_frequency_at_gamma_cm-1": 345, "frequencies_at_zone_boundary_cm-1": {"q = (1/2, 1/2, 0)": [-33, -30, 36, 41, 50, 54, 74, 76, 79, 80, 102, 119, 122, 125, 129, 156, 162, 170, 181, 192, 214, 218, 219, 221, 223, 235, 241, 250, 254, 270, 276, 282, 289, 290, 323, 331], "q = (1/2, 1/2, 1/2)": [-31, -31, 39, 39, 52, 52, 77, 77, 80, 80, 112, 112, 116, 116, 149, 149, 165, 165, 188, 188, 215, 215, 220, 220, 225, 225, 244, 244, 273, 273, 275, 275, 286, 286, 328, 328], "q = (1, 0, 0) ≡ (0, 1, 0)": [-22, -21, 16, 17, 23, 37, 47, 56, 57, 64, 74, 85, 86, 102, 114, 126, 159, 159, 198, 199, 199, 199, 211, 219, 227, 240, 243, 246, 258, 263, 266, 282, 293, 326, 328, 336], "q = (1, 0, 1/2) ≡ (0, 1, 1/2)": [-17, -17, 17, 17, 48, 48, 60, 60, 60, 60, 68, 68, 88, 88, 118, 118, 162, 162, 198, 198, 199, 199, 218, 218, 227, 227, 249, 249, 264, 264, 277, 277, 302, 302, 337, 337], "q = (0, 0, 1/2)": [10, 10, 16, 16, 30, 30, 52, 52, 63, 63, 82, 82, 90, 90, 119, 119, 158, 158, 196, 196, 201, 201, 217, 217, 230, 230, 250, 250, 265, 265, 285, 285, 303, 303, 341, 341]}, "dispersion_cm-1": {"(ζ, 0, 0)": {"ζ = 0": [-33, 0, 0, 0, 16, 27, 35, 43, 56, 62, 82, 84, 93, 101, 118, 127, 155, 158, 198, 199, 201, 208, 220, 222, 229, 242, 243, 245, 250, 264, 283, 297, 303, 312, 330, 334], "ζ = 1/2*": [-32, -31, 36, 41, 51, 55, 70, 79, 79, 81, 102, 119, 122, 125, 129, 157, 161, 170, 182, 192, 214, 218, 219, 220, 221, 237, 241, 249, 253, 270, 276, 282, 289, 290, 323, 331], "ζ = 1": [-22, -21, 16, 17, 23, 37, 47, 56, 57, 64, 74, 85, 86, 102, 114, 126, 159, 159, 198, 199, 199, 199, 211, 219, 227, 240, 243, 246, 258, 263, 266, 282, 293, 326, 328, 336]}, "(0, ζ, 0)": {"ζ = 0": [-33, 0, 0, 0, 16, 20, 27, 35, 56, 82, 84, 92, 93, 101, 118, 127, 157, 158, 196, 198, 199, 201, 208, 220, 222, 235, 242, 245, 264, 266, 272, 283, 297, 325, 330, 334], "ζ = 1/2*": [-28, -9, 13, 18, 22, 28, 32, 44, 60, 72, 84, 85, 90, 101, 116, 127, 158, 159, 197, 198, 199, 201, 210, 219, 223, 238, 243, 246, 264, 266, 266, 282, 295, 326, 329, 335], "ζ = 1": [-22, -21, 16, 17, 23, 37, 47, 56, 57, 64, 74, 85, 86, 102, 114, 126, 159, 159, 198, 199, 199, 199, 211, 219, 227, 240, 243, 246, 258, 263, 266, 282, 293, 326, 328, 336]}, "(0, 0, ζ)": {"ζ = 0": [0, 0, 0, 16, 20, 27, 30, 35, 60, 62, 82, 84, 93, 101, 118, 127, 155, 164, 196, 198, 199, 201, 220, 222, 224, 229, 245, 250, 264, 266, 283, 285, 297, 312, 334, 345], "ζ = 1/4*": [-5, 15, 16, 19, 28, 29, 32, 48, 62, 62, 72, 84, 92, 109, 110, 125, 156, 162, 196, 197, 200, 201, 218, 219, 228, 230, 247, 250, 264, 266, 284, 285, 299, 308, 337, 344], "ζ = 1/2": [10, 10, 16, 16, 30, 30, 52, 52, 63, 63, 82, 82, 90, 90, 119, 119, 158, 158, 196, 196, 201, 201, 217, 217, 230, 230, 250, 250, 265, 265, 285, 285, 303, 303, 341, 341]}}, "density_of_states": {"bin_width_cm-1": 20, "percent_of_modes": [1, 6, 7, 9, 4, 5, 5, 6, 2, 5, 10, 8, 6, 6, 8, 1, 6, 0], "percent_imaginary": 5.2}, "mean_frequency_cm-1": null, "zero_point_energy_meV_per_atom": null, "vibrational_entropy_J_per_K_mol_atoms": null, "isochoric_heat_capacity_J_per_K_mol_atoms": null}, "ground_state": {"method": "r²SCAN", "program": "our DFT code", "energy_above_hull_meV_per_atom": 96, "magnetic_order": "antiferromagnetic"}, "notes_on_the_results": {"notes": ["There are imaginary modes at 7 of the 8 wavevectors that were calculated. The lowest calculated mode is 33i cm⁻¹ at Γ. It has 65% of its kinetic energy on In and 18% on S, and moves the atoms mostly along c. In moves furthest. So the crystal would distort at 0 K, unless zero-point motion prevents it. Heat can make such a structure stable, which harmonic phonons can't show.", "The sums over the modes don't count as values, since they need every mode to be real. With every imaginary mode, which is 5.2% of all, taken as a real one of the same size, the sums over the zone give a mean frequency of 167 cm⁻¹, a zero-point energy of 31.0 meV per atom, and at 298 K an entropy of 37.5 and a heat capacity of 23.3 J/(K·mol of atoms). The lowest gap in the spectrum runs from 170 to 181 cm⁻¹.", "The forces are those of its calculated antiferromagnetic order at 0 K.", "The remaining notes are on the crystal's structure and ground state.", "Without a U, the gap in r²SCAN of a compound with moments on an open d shell can be several times too narrow."]}, "run_times": {"this_property": ["Our DFT code, r²SCAN single point, 97 runs (spin-polarised): from 25 s (24 atoms, 48 k-points) to 4.5 min (48 atoms, 24 k-points) on 16 vCPUs, summing to 2.6 h.", "Our DFT code, PBEsol+U single point (24 atoms, 20 k-points, spin-polarised): 34 s on 4 vCPUs (Intel Xeon).", "Our DFT code, PBEsol+U relaxation, 2 runs (24 atoms, spin-polarised): 16 s (90 k-points, 2 steps) and 40 s (20 k-points, 8 steps) on 16 vCPUs.", "Our DFT code, PBEsol+U single point with band energies, 3 runs (24 atoms, 90 k-points, spin-polarised): from 34 s (bands at 8 k-points) to 81 s (bands at 69 k-points) on 16 vCPUs, summing to 2.5 min.", "Our DFT code, PBEsol+U DFPT permittivity and Born charges with their ground state (24 atoms, 36 k-points, further k-points of its own for the field's response, spin-polarised): 4.7 min on 16 vCPUs (Intel Xeon).", "phonopy, phonon spectrum and thermal properties from given force constants (12 atoms): 3 s on 4 vCPUs (AMD EPYC).", "phonopy, phonon density of states from given force constants (12 atoms): 1 s on 4 vCPUs (AMD EPYC).", "phonopy, phonon dispersion from given force constants (12 atoms): 1 s on 4 vCPUs (AMD EPYC).", "Together these used 44 vCPU-hours."]}}